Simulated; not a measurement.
{"formula": "TiPd12Au3", "space_group": "P4/mmm", "property": "magnetic ground state among collinear orders", "method": {"name": "r²SCAN", "program": "dft", "known_error": "On metals with no moment on V to Ni or in an f shell in our tests, it told rightly whether a magnet has a net moment or is an antiferromagnet in 4 of 7, gave moments to 7 of 18 that have no magnetic order, and made weak magnets' moments several times too large. Its competing phases and elements may have used any of our builds. Put on one zero, their energies agreed within 0.13 meV per atom in nine of ten, but about one magnetic run in fifty ended in another state."}, "notes": ["The moments are spins alone, and a site's is that within a sphere whose radius is about 0.4 of its atom's shortest bond.", "A label such as Pd2 counts that element's sites, in the structure's order.", "The values with spin–orbit coupling rest on a further run, with no atom moved and the spins started along c. All the others leave it out."], "caution": "Some of these results are doubtful; see the notes after them.", "values": {"magnetic_order": "ferromagnetic", "kind_of_order_is_decided_in_this_method": false, "net_moment_μB_per_formula_unit": 0.8, "magnetisation_T": 0.038, "site_moments_μB": {"Pd2": 0.18, "Pd3": 0.05, "Pd5": 0.12}, "spin_polarisation_at_fermi_level_percent": -12, "with_spin_orbit": {"sizes_of_spin_moments_μB": {"Pd": {"from": 0.02, "to": 0.18}}, "net_spin_moment_μB_per_formula_unit": 0.8}, "without_it_on_the_same_k_points": {"sizes_of_spin_moments_μB": {"Pd": {"from": 0.03, "to": 0.23}}, "net_spin_moment_μB_per_formula_unit": 1.06}, "list_of_orders": [{"order": "parallel spins", "energy_meV_per_magnetic_atom": 0}, {"order": "spins opposed in all of the Pd2–Pd2 pairs at 15.80 Å", "energy_meV_per_magnetic_atom": 0.3}]}, "structure": {"cell": {"a": 3.943, "c": 15.802}, "sites": [["Ti", "1a", 0, 0, 0], ["Pd", "1c", 0.5, 0.5, 0], ["Pd", "1d", 0.5, 0.5, 0.5], ["Pd", "2h", 0.5, 0.5, 0.2462], ["Pd", "4i", 0, 0.5, 0.1179], ["Pd", "4i", 0, 0.5, 0.374], ["Au", "1b", 0, 0, 0.5], ["Au", "2g", 0, 0, 0.2473]], "relaxed_in": "r²SCAN", "starting_structure": "a calculated one from the Alexandria database"}, "ground_state": {"method": "r²SCAN", "program": "dft", "energy_above_hull_meV_per_atom": 15}, "notes_on_the_results": {"notes": ["By their coarse meshes of k-points, the list's energies can be several meV off.", "The polarisation is averaged over about 0.1 eV, and is negative since it favours the minority spin.", "The magnetic order is undecided, since the lowest states are too close to rank with confidence. One of them has opposed spins and no net moment, and the values are for another. DFT often gives a metal weak moments that the real one lacks, so this one's may not be real.", "This is the lowest state found from seven collinear starts. The list's distances and energies, per magnetic atom, are from rougher runs with fewer k-points, on the structure relaxed from parallel spins. With the full k-points, and relaxed only where that promised a gain, the best other state lies 0.1 meV per magnetic atom higher. The atoms that count as magnetic here are 5/12 of the Pd."]}}